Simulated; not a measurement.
{"formula": "Na4UO2(CO3)3", "space_group": "Cc", "property": "infrared spectrum", "method": {"name": "r²SCAN, from the harmonic vibrations at Γ and the Born charges", "program": "dft", "known_error": "In our tests of r²SCAN on 200 measured infrared and Raman lines of 41 crystals, half of the frequencies were within 1.6% and nine in ten within 7%, soft ones worst, but no intensity was compared with a measurement."}, "notes": ["By symmetry, the optical modes are 55A′ + 56A″, seen in both Raman and infrared spectra.", "Only a few kinds of bond are examined in naming a mode's motion, so it may also stretch others.", "The lines are at their harmonic, transverse frequencies. Stability away from Γ wasn't calculated. Intensities are areas, averaged over directions and for a mole of the formula as it's written. A relative one has the largest as 100. Brackets give the direction of the field that is absorbed. Only the main shares of the kinetic energy are given.", "In our test on UO₂F₂, two programs' U–O stretches differed by 5 to 7%.", "The values leave out spin–orbit coupling.", "The remaining notes are on the crystal's structure and ground state.", "Where empty 5f levels set the gap, that in r²SCAN can be far narrower than a hybrid functional's, and we haven't tested it against measurement.", "With spin–orbit coupling a gap in r²SCAN is usually too narrow, so it needn't be nearer the real one than the gap without."], "caution": "Some of these results are doubtful; see the notes after them.", "values": {"infrared_active_lines": 111, "strongest_line_cm-1": 1576, "its_intensity_km_per_mol": 2156, "total_intensity_km_per_mol": 10048, "highest_polar_longitudinal_frequency_cm-1": 1648, "lines": [{"frequency_cm-1": 59, "symmetry": "A″ (∥ b)", "relative_intensity": 0, "raman_active": true, "kinetic_energy": "O 56%, U 27%"}, {"frequency_cm-1": 62, "symmetry": "A′ (⊥ b)", "relative_intensity": 0, "raman_active": true, "kinetic_energy": "U 45%, O 38%"}, {"frequency_cm-1": 62, "symmetry": "A″ (∥ b)", "relative_intensity": 0, "raman_active": true, "kinetic_energy": "U 51%, O 33%"}, {"frequency_cm-1": 66, "symmetry": "A′ (⊥ b)", "relative_intensity": 0, "raman_active": true, "kinetic_energy": "O 53%, Na 22%, U 17%"}, {"frequency_cm-1": 69, "symmetry": "A″ (∥ b)", "relative_intensity": 0, "raman_active": true, "kinetic_energy": "U 56%, O 32%"}, {"frequency_cm-1": 76, "symmetry": "A′ (⊥ b)", "relative_intensity": 0, "raman_active": true, "kinetic_energy": "O 66%"}, {"frequency_cm-1": 92, "symmetry": "A″ (∥ b)", "relative_intensity": 0, "raman_active": true, "kinetic_energy": "O 56%, Na 35%"}, {"frequency_cm-1": 93, "symmetry": "A′ (⊥ b)", "relative_intensity": 0, "raman_active": true, "kinetic_energy": "O 66%, Na 27%"}, {"frequency_cm-1": 102, "symmetry": "A′ (⊥ b)", "relative_intensity": 3, "raman_active": true, "kinetic_energy": "Na 54%, O 41%"}, {"frequency_cm-1": 108, "symmetry": "A′ (⊥ b)", "relative_intensity": 2, "raman_active": true, "kinetic_energy": "O 52%, Na 40%"}, {"frequency_cm-1": 110, "symmetry": "A″ (∥ b)", "relative_intensity": 0, "raman_active": true, "kinetic_energy": "Na 51%, O 38%"}, {"frequency_cm-1": 113, "symmetry": "A″ (∥ b)", "relative_intensity": 0, "raman_active": true, "kinetic_energy": "O 77%, Na 19%"}, {"frequency_cm-1": 116, "symmetry": "A′ (⊥ b)", "relative_intensity": 0, "raman_active": true, "kinetic_energy": "Na 69%, O 27%"}, {"frequency_cm-1": 120, "symmetry": "A″ (∥ b)", "relative_intensity": 0, "raman_active": true, "kinetic_energy": "Na 65%, O 32%"}, {"frequency_cm-1": 121, "symmetry": "A′ (⊥ b)", "relative_intensity": 0, "raman_active": true, "kinetic_energy": "O 57%, Na 34%"}, {"frequency_cm-1": 122, "symmetry": "A″ (∥ b)", "relative_intensity": 0, "raman_active": true, "kinetic_energy": "O 50%, Na 34%"}, {"frequency_cm-1": 125, "symmetry": "A′ (⊥ b)", "relative_intensity": 0, "raman_active": true, "kinetic_energy": "O 67%, Na 23%"}, {"frequency_cm-1": 129, "symmetry": "A″ (∥ b)", "relative_intensity": 0, "raman_active": true, "kinetic_energy": "Na 59%, O 31%"}, {"frequency_cm-1": 132, "symmetry": "A′ (⊥ b)", "relative_intensity": 0, "raman_active": true, "kinetic_energy": "O 50%, Na 40%"}, {"frequency_cm-1": 134, "symmetry": "A′ (⊥ b)", "relative_intensity": 3, "raman_active": true, "kinetic_energy": "Na 48%, O 40%"}, {"frequency_cm-1": 136, "symmetry": "A″ (∥ b)", "relative_intensity": 0, "raman_active": true, "kinetic_energy": "O 57%, Na 32%"}, {"frequency_cm-1": 143, "symmetry": "A′ (⊥ b)", "relative_intensity": 5, "raman_active": true, "kinetic_energy": "Na 52%, O 41%"}, {"frequency_cm-1": 146, "symmetry": "A″ (∥ b)", "relative_intensity": 0, "raman_active": true, "kinetic_energy": "Na 51%, O 39%"}, {"frequency_cm-1": 149, "symmetry": "A′ (⊥ b)", "relative_intensity": 0, "raman_active": true, "kinetic_energy": "Na 66%, O 29%"}, {"frequency_cm-1": 150, "symmetry": "A″ (∥ b)", "relative_intensity": 0, "raman_active": true, "kinetic_energy": "Na 64%, O 30%"}, {"frequency_cm-1": 156, "symmetry": "A″ (∥ b)", "relative_intensity": 0, "raman_active": true, "kinetic_energy": "Na 52%, O 45%"}, {"frequency_cm-1": 162, "symmetry": "A″ (∥ b)", "relative_intensity": 0, "raman_active": true, "kinetic_energy": "O 69%, Na 28%", "motion": "turns CO₃ groups"}, {"frequency_cm-1": 164, "symmetry": "A′ (⊥ b)", "relative_intensity": 0, "raman_active": true, "kinetic_energy": "O 55%, Na 34%"}, {"frequency_cm-1": 168, "symmetry": "A′ (⊥ b)", "relative_intensity": 0, "raman_active": true, "kinetic_energy": "Na 67%, O 32%"}, {"frequency_cm-1": 169, "symmetry": "A″ (∥ b)", "relative_intensity": 0, "raman_active": true, "kinetic_energy": "O 75%, Na 20%", "motion": "turns CO₃ groups"}, {"frequency_cm-1": 173, "symmetry": "A′ (⊥ b)", "relative_intensity": 2, "raman_active": true, "kinetic_energy": "Na 53%, O 42%"}, {"frequency_cm-1": 176, "symmetry": "A′ (⊥ b)", "relative_intensity": 2, "raman_active": true, "kinetic_energy": "Na 47%, O 45%"}, {"frequency_cm-1": 178, "symmetry": "A″ (∥ b)", "relative_intensity": 0, "raman_active": true, "kinetic_energy": "O 54%, Na 44%"}, {"frequency_cm-1": 181, "symmetry": "A″ (∥ b)", "relative_intensity": 0, "raman_active": true, "kinetic_energy": "O 52%, Na 45%"}, {"frequency_cm-1": 187, "symmetry": "A′ (⊥ b)", "relative_intensity": 1, "raman_active": true, "kinetic_energy": "O 66%, Na 20%"}, {"frequency_cm-1": 190, "symmetry": "A″ (∥ b)", "relative_intensity": 0, "raman_active": true, "kinetic_energy": "Na 64%, O 31%"}, {"frequency_cm-1": 191, "symmetry": "A″ (∥ b)", "relative_intensity": 0, "raman_active": true, "kinetic_energy": "Na 45%, O 43%"}, {"frequency_cm-1": 191, "symmetry": "A′ (⊥ b)", "relative_intensity": 0, "raman_active": true, "kinetic_energy": "O 84%", "motion": "turns CO₃ groups"}, {"frequency_cm-1": 195, "symmetry": "A′ (⊥ b)", "relative_intensity": 0, "raman_active": true, "kinetic_energy": "Na 74%, O 24%"}, {"frequency_cm-1": 203, "symmetry": "A″ (∥ b)", "relative_intensity": 0, "raman_active": true, "kinetic_energy": "Na 48%, O 44%"}, {"frequency_cm-1": 203, "symmetry": "A′ (⊥ b)", "relative_intensity": 0, "raman_active": true, "kinetic_energy": "Na 49%, O 41%"}, {"frequency_cm-1": 206, "symmetry": "A″ (∥ b)", "relative_intensity": 0, "raman_active": true, "kinetic_energy": "Na 76%, O 23%"}, {"frequency_cm-1": 212, "symmetry": "A″ (∥ b)", "relative_intensity": 8, "raman_active": true, "kinetic_energy": "Na 72%, O 25%"}, {"frequency_cm-1": 217, "symmetry": "A′ (⊥ b)", "relative_intensity": 0, "raman_active": true, "kinetic_energy": "Na 80%, O 18%"}, {"frequency_cm-1": 223, "symmetry": "A′ (⊥ b)", "relative_intensity": 4, "raman_active": true, "kinetic_energy": "Na 76%, O 21%"}, {"frequency_cm-1": 223, "symmetry": "A″ (∥ b)", "relative_intensity": 0, "raman_active": true, "kinetic_energy": "O 75%, Na 16%", "motion": "turns CO₃ groups"}, {"frequency_cm-1": 239, "symmetry": "A′ (⊥ b)", "relative_intensity": 0, "raman_active": true, "kinetic_energy": "O 71%, Na 23%"}, {"frequency_cm-1": 239, "symmetry": "A″ (∥ b)", "relative_intensity": 0, "raman_active": true, "kinetic_energy": "O 55%, Na 42%"}, {"frequency_cm-1": 241, "symmetry": "A″ (∥ b)", "relative_intensity": 4, "raman_active": true, "kinetic_energy": "O 66%, Na 26%"}, {"frequency_cm-1": 254, "symmetry": "A″ (∥ b)", "relative_intensity": 0, "raman_active": true, "kinetic_energy": "O 59%, Na 28%"}, {"frequency_cm-1": 255, "symmetry": "A′ (⊥ b)", "relative_intensity": 6, "raman_active": true, "kinetic_energy": "O 68%, Na 23%"}, {"frequency_cm-1": 256, "symmetry": "A′ (⊥ b)", "relative_intensity": 2, "raman_active": true, "kinetic_energy": "O 63%, Na 23%"}, {"frequency_cm-1": 260, "symmetry": "A″ (∥ b)", "relative_intensity": 0, "raman_active": true, "kinetic_energy": "O 61%, Na 32%"}, {"frequency_cm-1": 264, "symmetry": "A″ (∥ b)", "relative_intensity": 4, "raman_active": true, "kinetic_energy": "O 61%, Na 26%", "motion": "shifts CO₃ groups"}, {"frequency_cm-1": 264, "symmetry": "A′ (⊥ b)", "relative_intensity": 1, "raman_active": true, "kinetic_energy": "O 75%", "motion": "shifts CO₃ groups"}, {"frequency_cm-1": 265, "symmetry": "A′ (⊥ b)", "relative_intensity": 2, "raman_active": true, "kinetic_energy": "O 55%, Na 32%"}, {"frequency_cm-1": 265, "symmetry": "A″ (∥ b)", "relative_intensity": 2, "raman_active": true, "kinetic_energy": "O 66%, Na 18%"}, {"frequency_cm-1": 267, "symmetry": "A′ (⊥ b)", "relative_intensity": 3, "raman_active": true, "kinetic_energy": "O 79%"}, {"frequency_cm-1": 271, "symmetry": "A″ (∥ b)", "relative_intensity": 2, "raman_active": true, "kinetic_energy": "O 78%, Na 18%"}, {"frequency_cm-1": 281, "symmetry": "A″ (∥ b)", "relative_intensity": 0, "raman_active": true, "kinetic_energy": "O 84%"}, {"frequency_cm-1": 284, "symmetry": "A′ (⊥ b)", "relative_intensity": 0, "raman_active": true, "kinetic_energy": "O 89%"}, {"frequency_cm-1": 289, "symmetry": "A″ (∥ b)", "relative_intensity": 2, "raman_active": true, "kinetic_energy": "O 85%"}, {"frequency_cm-1": 290, "symmetry": "A′ (⊥ b)", "relative_intensity": 0, "raman_active": true, "kinetic_energy": "O 93%"}, {"frequency_cm-1": 295, "symmetry": "A′ (⊥ b)", "relative_intensity": 3, "raman_active": true, "kinetic_energy": "O 76%, U 17%"}, {"frequency_cm-1": 296, "symmetry": "A″ (∥ b)", "relative_intensity": 0, "raman_active": true, "kinetic_energy": "O 80%"}, {"frequency_cm-1": 300, "symmetry": "A′ (⊥ b)", "relative_intensity": 6, "raman_active": true, "kinetic_energy": "O 77%"}, {"frequency_cm-1": 300, "symmetry": "A″ (∥ b)", "relative_intensity": 8, "raman_active": true, "kinetic_energy": "O 77%"}, {"frequency_cm-1": 309, "symmetry": "A′ (⊥ b)", "relative_intensity": 0, "raman_active": true, "kinetic_energy": "O 80%, C 16%", "motion": "shifts CO₃ groups"}, {"frequency_cm-1": 313, "symmetry": "A″ (∥ b)", "relative_intensity": 0, "raman_active": true, "kinetic_energy": "O 79%"}, {"frequency_cm-1": 314, "symmetry": "A′ (⊥ b)", "relative_intensity": 1, "raman_active": true, "kinetic_energy": "O 79%"}, {"frequency_cm-1": 315, "symmetry": "A″ (∥ b)", "relative_intensity": 0, "raman_active": true, "kinetic_energy": "O 74%", "motion": "shifts CO₃ groups"}, {"frequency_cm-1": 689, "symmetry": "A″ (∥ b)", "relative_intensity": 0, "raman_active": true, "kinetic_energy": "O 95%", "motion": "bends CO₃ groups"}, {"frequency_cm-1": 690, "symmetry": "A′ (⊥ b)", "relative_intensity": 0, "raman_active": true, "kinetic_energy": "O 95%", "motion": "bends CO₃ groups"}, {"frequency_cm-1": 699, "symmetry": "A″ (∥ b)", "relative_intensity": 1, "raman_active": true, "kinetic_energy": "O 94%", "motion": "bends CO₃ groups"}, {"frequency_cm-1": 699, "symmetry": "A′ (⊥ b)", "relative_intensity": 0, "raman_active": true, "kinetic_energy": "O 94%", "motion": "bends CO₃ groups"}, {"frequency_cm-1": 699, "symmetry": "A′ (⊥ b)", "relative_intensity": 1, "raman_active": true, "kinetic_energy": "O 94%", "motion": "bends CO₃ groups"}, {"frequency_cm-1": 700, "symmetry": "A″ (∥ b)", "relative_intensity": 0, "raman_active": true, "kinetic_energy": "O 94%", "motion": "bends CO₃ groups"}, {"frequency_cm-1": 721, "symmetry": "A″ (∥ b)", "relative_intensity": 2, "raman_active": true, "kinetic_energy": "O 91%", "motion": "bends CO₃ groups"}, {"frequency_cm-1": 722, "symmetry": "A′ (⊥ b)", "relative_intensity": 2, "raman_active": true, "kinetic_energy": "O 91%", "motion": "bends CO₃ groups"}, {"frequency_cm-1": 724, "symmetry": "A′ (⊥ b)", "relative_intensity": 4, "raman_active": true, "kinetic_energy": "O 91%", "motion": "bends CO₃ groups"}, {"frequency_cm-1": 725, "symmetry": "A′ (⊥ b)", "relative_intensity": 0, "raman_active": true, "kinetic_energy": "O 94%", "motion": "bends CO₃ groups"}, {"frequency_cm-1": 726, "symmetry": "A″ (∥ b)", "relative_intensity": 4, "raman_active": true, "kinetic_energy": "O 91%", "motion": "bends CO₃ groups"}, {"frequency_cm-1": 739, "symmetry": "A″ (∥ b)", "relative_intensity": 0, "raman_active": true, "kinetic_energy": "O 93%", "motion": "bends CO₃ groups"}, {"frequency_cm-1": 794, "symmetry": "A′ (⊥ b)", "relative_intensity": 3, "raman_active": true, "kinetic_energy": "O 98%", "motion": "stretches U–O"}, {"frequency_cm-1": 798, "symmetry": "A″ (∥ b)", "relative_intensity": 0, "raman_active": true, "kinetic_energy": "O 97%", "motion": "stretches U–O"}, {"frequency_cm-1": 802, "symmetry": "A′ (⊥ b)", "relative_intensity": 40, "raman_active": true, "kinetic_energy": "O 87%", "motion": "stretches U–O"}, {"frequency_cm-1": 803, "symmetry": "A″ (∥ b)", "relative_intensity": 0, "raman_active": true, "kinetic_energy": "O 88%", "motion": "stretches U–O"}, {"frequency_cm-1": 832, "symmetry": "A′ (⊥ b)", "relative_intensity": 9, "raman_active": true, "kinetic_energy": "C 78%, O 22%", "motion": "bends CO₃ groups"}, {"frequency_cm-1": 832, "symmetry": "A′ (⊥ b)", "relative_intensity": 2, "raman_active": true, "kinetic_energy": "C 78%, O 22%", "motion": "bends CO₃ groups"}, {"frequency_cm-1": 832, "symmetry": "A″ (∥ b)", "relative_intensity": 0, "raman_active": true, "kinetic_energy": "C 79%, O 21%", "motion": "bends CO₃ groups"}, {"frequency_cm-1": 849, "symmetry": "A″ (∥ b)", "relative_intensity": 0, "raman_active": true, "kinetic_energy": "C 78%, O 22%", "motion": "bends CO₃ groups"}, {"frequency_cm-1": 849, "symmetry": "A′ (⊥ b)", "relative_intensity": 0, "raman_active": true, "kinetic_energy": "C 78%, O 22%", "motion": "bends CO₃ groups"}, {"frequency_cm-1": 851, "symmetry": "A″ (∥ b)", "relative_intensity": 0, "raman_active": true, "kinetic_energy": "C 76%, O 24%", "motion": "bends CO₃ groups"}, {"frequency_cm-1": 1072, "symmetry": "A″ (∥ b)", "relative_intensity": 0, "raman_active": true, "kinetic_energy": "O 98%", "motion": "stretches C–O symmetrically"}, {"frequency_cm-1": 1072, "symmetry": "A′ (⊥ b)", "relative_intensity": 0, "raman_active": true, "kinetic_energy": "O 98%", "motion": "stretches C–O symmetrically"}, {"frequency_cm-1": 1074, "symmetry": "A′ (⊥ b)", "relative_intensity": 0, "raman_active": true, "kinetic_energy": "O 98%", "motion": "stretches C–O symmetrically"}, {"frequency_cm-1": 1074, "symmetry": "A″ (∥ b)", "relative_intensity": 0, "raman_active": true, "kinetic_energy": "O 98%", "motion": "stretches C–O symmetrically"}, {"frequency_cm-1": 1082, "symmetry": "A″ (∥ b)", "relative_intensity": 0, "raman_active": true, "kinetic_energy": "O 99%", "motion": "stretches C–O symmetrically"}, {"frequency_cm-1": 1083, "symmetry": "A′ (⊥ b)", "relative_intensity": 0, "raman_active": true, "kinetic_energy": "O 99%", "motion": "stretches C–O symmetrically"}, {"frequency_cm-1": 1327, "symmetry": "A″ (∥ b)", "relative_intensity": 0, "raman_active": true, "kinetic_energy": "C 72%, O 28%", "motion": "stretches C–O antisymmetrically"}, {"frequency_cm-1": 1339, "symmetry": "A′ (⊥ b)", "relative_intensity": 2, "raman_active": true, "kinetic_energy": "C 72%, O 28%", "motion": "stretches C–O antisymmetrically"}, {"frequency_cm-1": 1346, "symmetry": "A″ (∥ b)", "relative_intensity": 38, "raman_active": true, "kinetic_energy": "C 70%, O 30%", "motion": "stretches C–O antisymmetrically"}, {"frequency_cm-1": 1346, "symmetry": "A′ (⊥ b)", "relative_intensity": 39, "raman_active": true, "kinetic_energy": "C 71%, O 29%", "motion": "stretches C–O antisymmetrically"}, {"frequency_cm-1": 1367, "symmetry": "A′ (⊥ b)", "relative_intensity": 5, "raman_active": true, "kinetic_energy": "C 70%, O 30%", "motion": "stretches C–O antisymmetrically"}, {"frequency_cm-1": 1368, "symmetry": "A″ (∥ b)", "relative_intensity": 4, "raman_active": true, "kinetic_energy": "C 70%, O 30%", "motion": "stretches C–O antisymmetrically"}, {"frequency_cm-1": 1572, "symmetry": "A′ (⊥ b)", "relative_intensity": 98, "raman_active": true, "kinetic_energy": "C 72%, O 28%", "motion": "stretches C–O antisymmetrically"}, {"frequency_cm-1": 1576, "symmetry": "A″ (∥ b)", "relative_intensity": 100, "raman_active": true, "kinetic_energy": "C 71%, O 28%", "motion": "stretches C–O antisymmetrically"}, {"frequency_cm-1": 1592, "symmetry": "A″ (∥ b)", "relative_intensity": 10, "raman_active": true, "kinetic_energy": "C 72%, O 28%", "motion": "stretches C–O antisymmetrically"}, {"frequency_cm-1": 1596, "symmetry": "A′ (⊥ b)", "relative_intensity": 12, "raman_active": true, "kinetic_energy": "C 72%, O 28%", "motion": "stretches C–O antisymmetrically"}, {"frequency_cm-1": 1601, "symmetry": "A″ (∥ b)", "relative_intensity": 0, "raman_active": true, "kinetic_energy": "C 71%, O 29%", "motion": "stretches C–O antisymmetrically"}, {"frequency_cm-1": 1648, "symmetry": "A′ (⊥ b)", "relative_intensity": 0, "raman_active": true, "kinetic_energy": "C 71%, O 28%", "motion": "stretches C–O antisymmetrically"}]}, "structure": {"cell": {"a": 9.26, "b": 16.042, "c": 6.42, "beta": 92.13}, "sites": [["Na", "4a", 0, 0.0039, 0], ["Na", "4a", 0.0886, 0.2186, 0.7919], ["Na", "4a", 0.1312, 0.4364, 0.7944], ["Na", "4a", 0.285, 0.1518, 0.2121], ["U", "4a", 0.0022, 0.3338, 0.2567], ["C", "4a", 0.2942, 0.036, 0.7953], ["C", "4a", 0.3011, 0.3729, 0.2201], ["C", "4a", 0.41, 0.3357, 0.7376], ["O", "4a", 0.0418, 0.1878, 0.2004], ["O", "4a", 0.1981, 0.4283, 0.1948], ["O", "4a", 0.2, 0.0199, 0.2931], ["O", "4a", 0.2548, 0.2973, 0.243], ["O", "4a", 0.2646, 0.1145, 0.8297], ["O", "4a", 0.3239, 0.2748, 0.7812], ["O", "4a", 0.3717, 0.4105, 0.7323], ["O", "4a", 0.4323, 0.3918, 0.2236], ["O", "4a", 0.4293, 0.0218, 0.7613], ["O", "4a", 0.4738, 0.1639, 0.473], ["O", "4a", 0.5304, 0.1679, 0.0407]], "relaxed_in": "r²SCAN", "starting_structure": "a measured one from the Crystallography Open Database"}, "ground_state": {"method": "r²SCAN", "program": "dft", "energy_above_hull_meV_per_atom": 0, "magnetic_order": "none"}, "notes_on_the_results": {"notes": ["The second strongest line, at 1572 cm⁻¹, is 98% as strong as the strongest, so a small error could make them change places.", "The Born charges, as means over directions and each element's atoms, are 1.19 for Na, 4.34 for U, 1.99 for C and −1.37 for O. A line's dipole needn't follow from the mean Born charges, since their principal values run from 0.41 to 3.56 for C and from −2.80 to −0.50 for O."]}, "run_times": {"this_property": ["r²SCAN DFPT Γ-point phonons, permittivity and Born charges with their ground state (38 atoms, 36 k-points, 4×4×4 k-mesh for the field's response in a reduced basis): 87 min on 16 vCPUs (Intel Xeon)."]}}